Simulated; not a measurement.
{"formula": "Ca6FeN5", "space_group": "P6_3/mcm", "property": "Bader charges", "method": {"name": "r²SCAN, with Bader's analysis of the density", "program": "our DFT code", "known_error": "In our tests on over 100 crystals, our DFT code's and VASP's mean charges of an element differed by 0.01 e in the median, and by about 0.3 e at most, in perchlorates, where our DFT code's match a calculation with all the electrons."}, "notes": ["Sites are numbered by element in the order of the structure's list, and are given only where an element's atoms differ by 0.05 e or more.", "A Bader charge is not an oxidation state: in a salt it's usually smaller, and in an alloy it also counts how the atoms share the space.", "Our own script averages the atoms' charges, and gives any maximum of the density on a bond between two like atoms of a non-metal or metalloid to those atoms.", "The remaining notes are on the crystal's structure and ground state.", "r²SCAN can choose the wrong magnetic order, or give one to a crystal that really has none."], "caution": "The crystal's structure or ground state is in some doubt; see the notes after the results.", "values": {"mean_charges_e": {"Ca": 1.42, "Fe": 0.77, "N": -1.86}, "charges_of_unlike_sites_e": {"N1": -2.05, "N2": -1.73}, "mean_basin_volumes_Å3": {"Ca": 13.7, "Fe": 18.1, "N": 20.7}}, "structure": {"cell": {"a": 6.213, "c": 12.179}, "sites": [["Ca", "12k", 0.3996, 0, 0.1208], ["Fe", "2a", 0, 0, 0.25], ["N", "4d", "1/3", "2/3", 0], ["N", "6g", 0.7122, 0, 0.25]], "relaxed_in": "r²SCAN", "starting_structure": "a calculated one from the Materials Project"}, "ground_state": {"method": "r²SCAN", "program": "our DFT code", "energy_above_hull_meV_per_atom": 0, "magnetic_order": "antiferromagnetic"}, "notes_on_the_results": {"notes": ["The remaining notes are on the crystal's structure and ground state.", "A distortion to a lower symmetry strains the crystal by up to 0.7% and shifts atoms by up to 0.09 Å, which is averaged out in the structure that is given.", "Without a U, the gap in r²SCAN of a compound with moments on an open d shell can be several times too narrow."]}, "run_times": {"this_property": ["Our DFT code, r²SCAN single point with Bader charges (48 atoms, 54 k-points, spin-polarised): 98 s on 16 vCPUs (AMD EPYC)."]}}